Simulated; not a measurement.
{"formula": "CoRh4Ir5", "space_group": "P4/mmm", "property": "relaxed structure and formation energy", "method": {"name": "r²SCAN", "program": "our DFT code", "known_error": "On magnetic metals in our tests, it missed measured formation enthalpies by 0.08 eV per atom and volumes by 2% on average. Its competing phases and elements may have used any of our builds. Put on one zero, their energies agreed within 0.13 meV per atom in nine of ten, but about one magnetic run in fifty ended in another state."}, "notes": ["A learned potential took the relaxation's first steps, and DFT finished it. No distortion of lower symmetry was looked for, except any that an order of spins or orbitals brings, so the crystal may be unstable against one.", "The values with spin–orbit coupling rest on a further run, with no atom moved and the spins started along c. All the others leave it out. In our tests on six compounds, our DFT code and VASP differed by 0.01 eV per atom on average in the coupling's effect on the formation energy.", "The hull is built from a list of measured and predicted phases of these elements, in the same method. Most of those were relaxed by a learned potential and then loosely by DFT, which in a few left the potential's cell as it was.", "In our tests the cohesive energies of 22 transition metals missed by 0.4 eV per atom on average, and a compound carries its elements' errors in proportion.", "The states at the Fermi level are averaged over about 0.1 eV.", "A label such as Rh1 counts that element's sites, in the structure's order.", "The formation energy is relative to ferromagnetic fcc Co (lower in r²SCAN than its usual form), fcc Rh and fcc Ir.", "Our list of phases has no other structure of this formula, so none was compared.", "r²SCAN puts the magnetic metals Cr, Fe and Co too low in energy beside many of their compounds, so one that has been made can seem unstable, most of all where that element is among its competing phases. In our tests, the formation energies of CoSb, Co₂P, Zr₂Co, HfCo₂, FeGe, FeSi and Cr₃Si lay about 0.1 to 0.2 eV per atom above measured ones, but those of Pt's alloys with Cr or Fe (CrPt₃, FePt, FePt₃ and Fe₃Pt) lay about as far below.", "r²SCAN can give a metal moments that are too large, or that the real one lacks, and can choose the wrong order."], "values": {"formation_energy_eV_per_atom": 0.002, "energy_above_hull_meV_per_atom": 30, "cohesive_energy_eV_per_atom": 6.21, "band_gap_eV": 0.0, "states_at_fermi_level_per_eV_per_atom": 1.07, "unenhanced_sommerfeld_coefficient_mJ_per_K2_per_mol_of_atoms": 2.53, "density_g_per_cm3": 17.37, "volume_Å3_per_atom": 13.69, "magnetic_order": "antiferromagnetic", "kind_of_order_is_decided_in_this_method": true, "net_moment_μB_per_formula_unit": 0.0, "formation_energy_with_spin_orbit_eV_per_atom": -0.011, "band_gap_with_spin_orbit_eV": 0.0, "states_at_fermi_level_with_spin_orbit_per_eV_per_atom": 1.09, "dimensions_of_bonding": 3, "is_polar": false, "nearest_neighbours_Å": {"Co–Ir": 2.59, "Ir–Ir": 2.69, "Rh–Rh": 2.69}, "neighbours": {"Co": "8 Ir at 2.59 Å and 4 Co at 2.69 Å [cuboctahedron]", "Rh1": "4 Rh at 2.69 Å and 8 Ir (4 at 2.69 and 4 at 2.71 Å) [cuboctahedron]", "Rh2": "4 Rh at 2.69 Å and 8 Ir (4 at 2.70 and 4 at 2.71 Å) [cuboctahedron]", "Ir1": "4 Ir at 2.69 Å and 8 Rh at 2.70 Å [cuboctahedron]", "Ir2": "4 Co at 2.59 Å, 4 Ir at 2.69 Å and 4 Rh at 2.71 Å [cuboctahedron]", "Ir3": "4 Ir at 2.69 Å and 8 Rh (4 at 2.69 and 4 at 2.71 Å) [cuboctahedron]"}, "shortest_distances_of_other_pairs_Å": {"Co–Rh": 3.68}, "lowest_mixture_of_other_formulas": [{"formula": "RhIr2", "space_group": "Immm", "share_of_atoms": 0.429, "formation_energy_eV_per_atom": -0.027, "structure_is_from": "Alexandria"}, {"formula": "Rh4Ir5", "space_group": "I4/mmm", "share_of_atoms": 0.386, "formation_energy_eV_per_atom": -0.028, "structure_is_from": "OQMD"}, {"formula": "Co7Rh6", "space_group": "R-3m", "share_of_atoms": 0.186, "formation_energy_eV_per_atom": -0.029, "structure_is_from": "our own calculations"}], "energy_above_that_mixture_meV_per_atom": 30}, "structure": {"cell": {"a": 2.694, "c": 18.861}, "sites": [["Co", "1a", 0, 0, 0], ["Rh", "2g", 0, 0, 0.1953], ["Rh", "2g", 0, 0, 0.3983], ["Ir", "1d", 0.5, 0.5, 0.5], ["Ir", "2h", 0.5, 0.5, 0.0929], ["Ir", "2h", 0.5, 0.5, 0.2963]], "relaxed_in": "r²SCAN", "before_relaxation": {"source": "a calculated one from the Alexandria database", "space_group": "P4/mmm", "cell": {"a": 2.718, "c": 18.972}, "sites": [["Co", "1a", 0, 0, 0], ["Rh", "2g", 0, 0, 0.1945], ["Rh", "2g", 0, 0, 0.3981], ["Ir", "1d", 0.5, 0.5, 0.5], ["Ir", "2h", 0.5, 0.5, 0.092], ["Ir", "2h", 0.5, 0.5, 0.2959]]}}, "run_times": {"relaxation_and_ground_state": ["The learned potential PET-OMat, first guess at the structure, which DFT may not use (10 atoms): 8 s on 4 vCPUs (AMD EPYC).", "Our DFT code, r²SCAN single point, 5 runs (10 atoms): from 10 s (72 k-points, spin-polarised) to 30 s (400 k-points, spin-polarised, light settings) on 4 vCPUs (AMD EPYC), summing to 1.7 min.", "Our DFT code, r²SCAN single point, 12 runs (spin-polarised): from 13 s (10 atoms, 800 k-points, light settings) to 2.1 min (40 atoms, 128 k-points, light settings) on 16 vCPUs (AMD EPYC), summing to 10 min.", "Our DFT code, r²SCAN relaxation (10 atoms, 288 k-points, spin-polarised, 5 steps): 17 s on 16 vCPUs (AMD EPYC).", "Our DFT code, r²SCAN single point with band energies (20 atoms, 338 k-points, bands at 134 k-points, spin-polarised): 53 s on 16 vCPUs (AMD EPYC).", "Our DFT code, r²SCAN single point with density of states (20 atoms, 121 k-points, 968-point k-mesh for the density of states, spin-polarised): 35 s on 16 vCPUs (AMD EPYC).", "Our DFT code, r²SCAN+SOC single point with density of states (20 atoms, 121 k-points, 968-point k-mesh for the density of states): 2.6 min on 16 vCPUs (AMD EPYC).", "Together these used 4.0 vCPU-hours."]}}